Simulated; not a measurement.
{"formula": "ScNiBi", "space_group": "F-43m", "property": "Seebeck coefficient against doping and temperature", "of": {"carriers": "electrons"}, "method": {"name": "Boltzmann equation at a constant relaxation time, on HSE06's bands with spin–orbit coupling, as our own script fitted them to its levels and r²SCAN's", "program": "The DFT code and BoltzTraP2 26.3.1", "known_error": "In our tests on 16 doped crystals with gaps under 1 eV in r²SCAN, it missed 66 measured coefficients by 20 μV/K in the median, and nine in ten by under 70."}, "notes": ["BoltzTraP2 interpolated the bands from 171 k-points that symmetry leaves distinct, and misses further points near the edges by about 1 meV.", "Each mass is that of one parabolic band with as many electrons and the same conductivity or Seebeck coefficient. Those are of the electrons alone, and count the undoped crystal's own among them.", "While one sign of carrier conducts, the coefficient depends on how the relaxation time changes with energy, and not on its length. The second set of values has scattering in proportion to the density of states, which in doped crystals missed measurements by more, nearly always falling short, and sometimes had the wrong sign.", "The highest power factor is sought among the dopings of 10¹⁷ to 10²¹ per cm³ that give the coefficient the carriers' own sign, and leave the Fermi level within 0.5 eV of the gap.", "Doping only moves the Fermi level in the static crystal's bands, which is crude at 10²¹ per cm³. Phonon drag and polarons are left out, and whether the crystal can be so doped or so heated isn't calculated.", "The remaining notes are on the crystal's structure and ground state.", "Without spin–orbit coupling, the gap in r²SCAN of a compound of Pb, Bi or Po can be far wider than the real one, as it is in PbTe and Bi₂Te₃."], "caution": "Some of these results are doubtful; see the notes after them.", "structure": {"cell": {"a": 6.21}, "sites": [["Sc", "4a", 0, 0, 0], ["Ni", "4c", 0.25, 0.25, 0.25], ["Bi", "4b", 0.5, 0.5, 0.5]], "relaxed_in": "r²SCAN", "starting_structure": "a calculated one from the Materials Project"}, "values": {"net_doping_per_cm3": [1e+18, 1e+19, 1e+20, 1e+21], "seebeck_coefficient_microvolt_per_K": {"300 K": [-156, -373, -196, -52], "600 K": [-12, -91, -248, -97], "900 K": [-16, -38, -187, -132]}, "seebeck_coefficient_with_scattering_by_density_of_states_microvolt_per_K": {"300 K": [193, -286, -167, -36], "600 K": [154, 119, -161, -70], "900 K": [116, 108, -13, -95]}, "conductivity_over_relaxation_time_1e18_per_ohm_m_s": {"300 K": [0.12, 0.45, 4.6, 48], "600 K": [1.7, 1.7, 4.9, 47], "900 K": [5.2, 5.1, 6.8, 46]}, "undoped_seebeck_coefficient_microvolt_per_K": {"300 K": 33, "600 K": -3, "900 K": -14}, "undoped_seebeck_coefficient_with_scattering_by_density_of_states_microvolt_per_K": {"300 K": 277, "600 K": 157, "900 K": 116}, "undoped_conductivity_over_relaxation_time_1e18_per_ohm_m_s": {"300 K": 0.12, "600 K": 1.7, "900 K": 5.2}, "undoped_carriers_of_each_sign_per_cm3": {"300 K": 1e+18, "600 K": 1.5e+19, "900 K": 4.8e+19}, "fermi_level_above_the_conduction_band_bottom_eV": {"300 K": [-0.1, -0.06, 0.02, 0.19], "600 K": [-0.13, -0.12, -0.03, 0.18], "900 K": [-0.15, -0.15, -0.08, 0.16]}, "conductivity_mass_in_electron_masses": {"300 K": [0.64, 0.64, 0.62, 0.59], "600 K": [0.61, 0.61, 0.6, 0.6], "900 K": [0.6, 0.6, 0.6, 0.61]}, "seebeck_mass_in_electron_masses": {"300 K": [2.1, 2.1, 2.0, 1.8], "600 K": [1.9, 1.9, 1.9, 1.7], "900 K": [1.8, 1.8, 1.8, 1.7]}, "highest_power_factor_over_relaxation_time_1e10_W_per_m_K2_s": {"300 K": 19, "600 K": 48, "900 K": 81}, "doping_at_that_power_factor_per_cm3": {"300 K": 2e+20, "600 K": 5e+20, "900 K": 9e+20}, "seebeck_coefficient_at_that_power_factor_microvolt_per_K": {"300 K": -137, "600 K": -142, "900 K": -139}, "gap_of_these_bands_eV": 0.18}, "ground_state": {"method": "r²SCAN", "program": "dft", "energy_above_hull_meV_per_atom": 0, "magnetic_order": "none"}, "notes_on_the_results": {"notes": ["The bands are r²SCAN's, corrected by a fit to HSE06's own levels at 58 k-points. Near the edges the fit misses a point that is left out of it by about 4 meV, on average.", "The bands have a gap of 0.18 eV, against a gap of 0.21 eV in r²SCAN with spin–orbit coupling.", "Within 0.3 eV of their bottom, the conduction bands have minima at X (3 valleys). Valleys with a barrier of under 15 meV between them count as one.", "The undoped crystal's own electrons and holes change the coefficient by 10 μV/K or more up to 10¹⁹ per cm³ at 300 K, up to 10²⁰ at 600 K and up to 10²⁰ at 900 K, and the second set's often at heavier doping and lower temperature too. Those values hang on the gap, and on giving electrons and holes the same relaxation time.", "The undoped values hang on the gap, and the coefficient above all on the assumption that electrons and holes have the same relaxation time. At 600 and 900 K the two sets disagree even in its sign, so the bands alone don't settle it."]}, "run_times": {"this_property": ["r²SCAN+SOC single point with band energies, 6 runs (3 atoms, 7×7×7 k-mesh): from 9 s (bands at 7 k-points) to 22 s (bands at 85 k-points) on 4 vCPUs (AMD EPYC), summing to 89 s.", "Gaussian-process model of a hybrid's correction to the bands, 3 runs: 1 s each on 4 vCPUs (Intel Xeon), summing to 3 s.", "HSE06+SOC single point with band energies, 2 runs (3 atoms, 5×5×5 k-mesh, light settings): 52 s (bands at 28 k-points) and 58 s (bands at 20 k-points) on 16 vCPUs (AMD EPYC).", "BoltzTraP2, band interpolation and Boltzmann transport (3 atoms, 10 bands, 171 irreducible k-points): 17 s on 4 vCPUs (Intel Xeon).", "BoltzTraP2, band interpolation and search for valleys (3 atoms, 10 bands, 171 irreducible k-points): 23 s on 4 vCPUs (Intel Xeon).", "Together these used 38 vCPU-minutes."]}}